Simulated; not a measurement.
{"formula": "SnClF", "space_group": "Pnma", "property": "effective masses", "method": {"name": "r²SCAN+rVV10 without spin–orbit coupling or phonons, as the bare bands' conductivity masses, averaged over each edge's carriers at 300 K", "program": "The DFT code and BoltzTraP2 26.3.1", "known_error": "We have no test on bands as narrow as its holes', whose masses depend strongly on the functional, and whose real carriers often hop as small polarons, while in our tests the electrons' masses of 12 semiconductors were 8% off HSE06's."}, "notes": ["A carrier's mass is the harmonic mean over directions.", "The distance to the next band is the least at one k-point, among the states within 0.1 eV of the edge.", "Spin–orbit coupling on its heavy atoms can change the masses markedly.", "Coordinates of k are in the reciprocal axes of the conventional cell.", "The remaining notes are on the crystal's structure and ground state.", "The gap of a halide in r²SCAN+rVV10 is typically 25 to 35% too narrow, by our tests."], "caution": "Some of these results are doubtful; see the notes after them.", "values": {"electron_mass_mₑ": 0.6, "electron_masses_by_direction_mₑ": {"along a": 0.51, "along b": 0.52, "along c": 0.87}, "electron_density_of_states_mass_mₑ": 0.97, "effective_density_of_conduction_states_at_300_K_per_cm3": 2.4e+19, "conduction_bottom_at": "near k = (0, 0.36, 0)", "distance_to_the_next_conduction_band_eV": 0.39, "hole_mass_mₑ": 4.6, "hole_masses_by_direction_mₑ": {"along c": 3.0, "along a": 3.9, "along b": 15}, "hole_density_of_states_mass_mₑ": 8.7, "effective_density_of_valence_states_at_300_K_per_cm3": 6.4e+20, "valence_top_at": "near k = (0, 0.19, 0)", "distance_to_the_next_valence_band_eV": 0.0}, "structure": {"cell": {"a": 6.039, "b": 4.32, "c": 10.141}, "sites": [["Sn", "4c", 0.2117, 0.25, 0.0893], ["Cl", "4c", 0.3958, 0.25, 0.865], ["F", "4c", 0.3956, 0.25, 0.5224]], "relaxed_in": "r²SCAN+rVV10", "starting_structure": "a measured one from the Crystallography Open Database"}, "ground_state": {"method": "r²SCAN+rVV10", "program": "dft", "energy_above_hull_meV_per_atom": 0, "magnetic_order": "none"}, "notes_on_the_results": {"notes": ["HSE06 puts the valence top at Γ, so the holes' masses may differ from these.", "The remaining notes are on the crystal's structure and ground state.", "Learned potentials relaxed some other structures of this formula and put them higher, and DFT didn't calculate them, so one may still be lower."]}, "run_times": {"this_property": ["r²SCAN+rVV10 single point with band energies, 6 runs (12 atoms, 36 k-points): from 4 s (bands at 48 k-points) to 11 s (bands at 320 k-points) on 16 vCPUs (AMD EPYC), summing to 45 s.", "r²SCAN+rVV10 single point with band energies (12 atoms, 36 k-points, bands at 2 k-points): 7 s on 4 vCPUs (AMD EPYC).", "BoltzTraP2, band interpolation and Boltzmann transport (12 atoms, 6 bands, 606 irreducible k-points): 17 s on 4 vCPUs (AMD EPYC).", "Together these used 14 vCPU-minutes."]}}